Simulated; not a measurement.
{"material": "ErGa₂ on Ga₂AsSb(110)", "family": "metallic compounds on III–V and II–VI semiconductors", "design": {"semiconductor": "Ga2AsSb", "face": "(110)", "contact": "ErGa2"}, "name": "ErGa₂ on Ga₂AsSb(110)", "semiconductor": "Ga2AsSb", "semiconductor_face": "(110)", "contact": "ErGa2", "contact_structure": "relaxed from COD 1525485", "contact_space_group": "P6/mmm", "spin": "none, so any magnetic order is left out", "terminating_element": null, "segregated_element": null, "method": "Periodic cells of alternating semiconductor and contact, each with two interfaces and its own orientation of the contact, which takes the strain. The learned potential PET-MAD chose each cell's endings and arrangement. Our DFT code then relaxed all but the semiconductor's middle in r²SCAN (PAW, 480 eV). A barrier joins r²SCAN's Fermi level to the bulk's HSE06 band edges through the electrostatic potential in that middle, with spin–orbit coupling in the valence edge. It and the interface energy are means of the cell's two interfaces. The interface energy is against the bulk semiconductor and the strained contact, whose strain energy is the learned potential's, at the chemical potentials given, which are in the middle of any range that is left free, and against the pure element for any added atoms. That with no reservoir has each cell at the potentials that favour it least, of those that the two crystals allow with the difference between the two mixed elements held as given. A relaxation has settled once its forces are under 0.12 eV/Å and the next step promises under 0.03 eV, or once they are under 0.35 eV/Å and two steps have gained under 0.03 eV.", "check_against_measurements": {"summary": "This method failed its comparison with measurements on such contacts. Against 47 published barriers of cleanly laid contacts on III–V crystals, nearly all pure metals and two on an antimony-covered face, it was 0.30 eV off (root mean square), and 0.19 eV too low on average. The difference between two contacts on one crystal was 0.22 eV off, which is worse than the 0.17 eV of predicting none, though the difference between two semiconductors under one metal did beat that. These compounds, the ordered alloys and interface energies are unchecked. So these values are this method's, and aren't known to be a real contact's.", "properties": {}}, "known_limit": "Where our DFT code holds a lanthanide's 4f shell in the core, it uses pslibrary's PAW files with an added f projector. That projector was set by agreement with VASP, so a repeat in VASP isn't wholly independent.", "notes": ["arsenic's chemical potential is against its layers as r²SCAN relaxed them, which lie much further apart than in grey arsenic", "the 4f electrons of Er are held in the core, as for a trivalent atom", "every interface is clean and at 0 K; the search lets the outer 3 to 4 Å of each crystal mix, which for a reactive metal can take up most or all of the contact, as that may be only 11 Å thick", "the search is short and can miss the lowest arrangement, and the barriers have no image lowering or band bending", "the k-mesh is shifted to leave out the zone's centre, so states at a band's very edge aren't sampled; a negative barrier means that the Fermi level lies in the band, and its size is rough", "VASP supplied the band edges' small steps from the k-mesh to the true extrema, and the spin–orbit shift", "the learned potential was given Y in place of Er", "the two mixed elements' chemical potentials differ as the energies of formation of GaAs and GaSb do, or as nearly as the contact allows", "Ga₂AsSb is an ordered crystal, which stands for the alloy with equal parts", "a parent compound's calculated gap is 0.2 to 0.4 eV too narrow, so this crystal's is probably narrower than the real alloy's"], "caution": "Some of these results are doubtful; see the notes after them.", "electron_barrier_eV": 0.07, "hole_barrier_eV": 0.34, "hse06_band_gap_eV": 0.41, "interface_energy_J_per_m2": 0.59, "interface_energy_with_no_reservoir_J_per_m2": 0.77, "values_are": "means over the cells", "cells_without_a_result": 0, "barrier_standard_error_eV": 0.07, "barrier_standard_error_is": "from the 0.14 eV by which such a contact's cells usually scatter", "chemical_potentials_against_the_elements_eV": {"Ga": -0.2, "As": -0.63, "Sb": -0.2, "Er": -1.8}, "cells": [{"contact_face": "(10-10)", "contact_strains_percent": [0.6, -2.9], "area_angstrom2": 98.6, "formula": "As25Er24Ga82Sb24", "electron_barrier_eV": 0.13, "hole_barrier_eV": 0.28, "interface_energy_J_per_m2": 0.57, "rough_electron_barriers_at_the_semiconductors_upper_and_lower_faces_from_the_field_in_its_middle_eV": [0.26, 0.0], "depth_of_the_deepest_atom_whose_bonding_differs_from_the_bulks_angstrom": 4.3, "k_mesh": [4, 2, 1], "largest_force_eV_per_angstrom": 0.105, "relaxation_settled": true, "thickest_mixed_layer_angstrom": 0.0, "contact_atoms": 60, "contact_atoms_over_3.6_angstrom_from_the_semiconductors": 40, "structure_from_the_learned_potential": {"lattice_angstrom": [[8.351, 0.0, 0.0], [0.0, 11.811, 0.0], [-2.1, 2.925, 37.747]], "species": ["Ga", "Ga", "Ga", "Ga", "Ga", "Ga", "Ga", "Ga", "Ga", "Ga", "Ga", "Ga", "Er", "Er", "Er", "Er", "Er", "Er", "As", "As", "As", "Ga", "Sb", "Sb", "Ga", "Ga", "Ga", "Sb", "Sb", "Ga", "As", "Ga", "Ga", "As", "As", "As", "Ga", "Ga", "Ga", "Ga", "Ga", "Ga", "Sb", "Sb", "Sb", "Sb", "As", "Ga", "As", "Ga", "As", "Ga", "As", "Ga", "Ga", "Sb", "Ga", "Sb", "Ga", "Sb", "Ga", "Sb", "As", "Ga", "As", "Ga", "As", "Ga", "As", "Ga", "Ga", "Sb", "Ga", "Sb", "Ga", "Sb", "Ga", "Sb", "As", "Ga", "As", "Ga", "As", "Ga", "As", "Ga", "Ga", "Sb", "Ga", "Sb", "Ga", "Sb", "Ga", "Sb", "As", "As", "As", "As", "Ga", "Ga", "Ga", "Ga", "Ga", "Ga", "Ga", "Ga", "Ga", "Sb", "Sb", "Sb", "Sb", "As", "As", "Er", "Er", "Er", "Er", "Er", "Er", "Ga", "Ga", "Ga", "Ga", "Ga", "Ga", "Ga", "Ga", "Ga", "Ga", "Ga", "Ga", "Er", "Er", "Er", "Er", "Er", "Er", "Ga", "Ga", "Ga", "Ga", "Ga", "Ga", "Ga", "Ga", "Ga", "Ga", "Ga", "Ga", "Er", "Er", "Er", "Er", "Er", "Er"], "cartesian_positions_angstrom": [[6.226, 11.095, -16.876], [2.147, 11.094, -16.876], [2.103, 7.263, -16.906], [6.265, 7.262, -16.906], [2.164, 3.472, -16.888], [6.209, 3.472, -16.888], [0.011, 11.412, -15.77], [8.362, 3.47, -15.79], [4.188, 11.682, -15.632], [8.359, 7.286, -15.581], [4.184, 7.267, -15.555], [4.187, 3.326, -15.452], [2.087, 9.223, -14.486], [6.275, 9.224, -14.486], [2.082, 5.423, -14.412], [6.293, 5.422, -14.413], [1.944, 1.44, -14.396], [6.429, 1.441, -14.394], [8.353, 10.87, -13.388], [4.177, 10.776, -13.357], [0.013, 3.604, -13.358], [4.184, 3.389, -12.941], [6.221, 7.334, -11.842], [2.142, 7.339, -11.841], [4.18, 5.596, -11.56], [8.359, 5.78, -11.476], [0.002, 0.329, -11.269], [2.282, 1.726, -11.364], [6.075, 1.734, -11.368], [4.181, 11.794, -11.098], [0.005, 10.335, -9.494], [6.311, 8.861, -9.562], [2.052, 8.861, -9.56], [4.181, 10.166, -9.336], [8.356, 4.49, -9.337], [4.182, 4.563, -9.277], [2.123, 3.202, -9.26], [6.24, 3.202, -9.257], [8.353, 11.655, -7.333], [4.179, 11.667, -7.304], [8.354, 5.839, -7.261], [4.177, 5.899, -7.228], [6.289, 7.419, -7.349], [2.066, 7.42, -7.347], [2.088, 1.452, -7.313], [6.27, 1.451, -7.308], [0.0, 10.334, -5.22], [6.264, 8.96, -5.22], [0.0, 4.429, -5.22], [6.264, 3.055, -5.22], [4.176, 10.334, -5.22], [2.088, 8.96, -5.22], [4.176, 4.429, -5.22], [2.088, 3.055, -5.22], [0.0, 11.708, -3.132], [6.264, 7.381, -3.132], [0.0, 5.803, -3.132], [6.264, 1.476, -3.132], [4.176, 11.708, -3.132], [2.088, 7.381, -3.132], [4.176, 5.803, -3.132], [2.088, 1.476, -3.132], [0.0, 10.334, -1.044], [6.264, 8.96, -1.044], [0.0, 4.429, -1.044], [6.264, 3.055, -1.044], [4.176, 10.334, -1.044], [2.088, 8.96, -1.044], [4.176, 4.429, -1.044], [2.088, 3.055, -1.044], [0.0, 11.708, 1.044], [6.264, 7.381, 1.044], [0.0, 5.803, 1.044], [6.264, 1.476, 1.044], [4.176, 11.708, 1.044], [2.088, 7.381, 1.044], [4.176, 5.803, 1.044], [2.088, 1.476, 1.044], [0.0, 10.334, 3.132], [6.264, 8.96, 3.132], [0.0, 4.429, 3.132], [6.264, 3.055, 3.132], [4.176, 10.334, 3.132], [2.088, 8.96, 3.132], [4.176, 4.429, 3.132], [2.088, 3.055, 3.132], [0.0, 11.708, 5.22], [6.264, 7.381, 5.22], [0.0, 5.803, 5.22], [6.264, 1.476, 5.22], [4.176, 11.708, 5.22], [2.088, 7.381, 5.22], [4.176, 5.803, 5.22], [2.088, 1.476, 5.22], [4.239, 4.478, 7.258], [8.278, 4.54, 7.303], [0.014, 10.389, 7.359], [4.158, 10.388, 7.359], [6.289, 3.052, 7.211], [2.06, 3.158, 7.315], [2.086, 8.912, 7.396], [6.261, 8.987, 7.367], [6.175, 5.666, 8.468], [4.165, 11.979, 9.34], [-0.002, 11.977, 9.344], [6.284, 7.89, 9.631], [2.089, 7.891, 9.66], [2.082, 1.859, 9.636], [6.258, 1.857, 9.607], [0.006, 6.181, 10.789], [4.16, 6.192, 10.804], [0.012, 10.17, 11.205], [4.149, 10.17, 11.203], [6.26, 4.205, 12.207], [2.081, 4.194, 12.209], [2.083, 0.377, 12.286], [6.257, 0.371, 12.273], [6.258, 8.364, 12.413], [2.083, 8.369, 12.455], [-0.009, 2.33, 13.353], [4.174, 2.33, 13.353], [-0.003, 6.445, 13.479], [4.17, 6.444, 13.49], [-0.005, 10.539, 13.623], [4.172, 10.538, 13.622], [6.261, 6.059, 14.693], [2.08, 6.052, 14.691], [6.258, 2.377, 14.729], [2.083, 2.383, 14.724], [6.259, 10.19, 14.791], [2.084, 10.205, 14.797], [-0.005, 4.294, 15.938], [4.178, 4.295, 15.937], [-0.001, 8.256, 15.935], [4.173, 8.257, 15.936], [-0.0, 0.467, 16.024], [4.176, 0.467, 16.024], [6.261, 2.341, 17.215], [2.085, 2.338, 17.201], [6.261, 6.363, 17.152], [2.085, 6.364, 17.136], [6.261, 10.315, 17.193], [2.085, 10.305, 17.193], [0.002, 2.492, 18.452], [4.167, 2.492, 18.451], [0.004, 6.231, 18.396], [4.166, 6.23, 18.397], [0.0, 10.221, 18.402], [4.169, 10.222, 18.402], [2.087, 4.376, 19.646], [6.264, 4.373, 19.668], [2.087, 8.272, 19.604], [6.263, 8.295, 19.577], [2.087, 0.37, 19.637], [6.263, 0.38, 19.646]]}, "structure_relaxed_in_r2scan": {"lattice_angstrom": [[8.351, 0.0, 0.0], [0.0, 11.811, 0.0], [-2.099, 2.9, 37.65]], "species": ["Ga", "Ga", "Ga", "Ga", "Ga", "Ga", "Ga", "Ga", "Ga", "Ga", "Ga", "Ga", "Er", "Er", "Er", "Er", "Er", "Er", "As", "As", "As", "Ga", "Sb", "Sb", "Ga", "Ga", "Ga", "Sb", "Sb", "Ga", "As", "Ga", "Ga", "As", "As", "As", "Ga", "Ga", "Ga", "Ga", "Ga", "Ga", "Sb", "Sb", "Sb", "Sb", "As", "Ga", "As", "Ga", "As", "Ga", "As", "Ga", "Ga", "Sb", "Ga", "Sb", "Ga", "Sb", "Ga", "Sb", "As", "Ga", "As", "Ga", "As", "Ga", "As", "Ga", "Ga", "Sb", "Ga", "Sb", "Ga", "Sb", "Ga", "Sb", "As", "Ga", "As", "Ga", "As", "Ga", "As", "Ga", "Ga", "Sb", "Ga", "Sb", "Ga", "Sb", "Ga", "Sb", "As", "As", "As", "As", "Ga", "Ga", "Ga", "Ga", "Ga", "Ga", "Ga", "Ga", "Ga", "Sb", "Sb", "Sb", "Sb", "As", "As", "Er", "Er", "Er", "Er", "Er", "Er", "Ga", "Ga", "Ga", "Ga", "Ga", "Ga", "Ga", "Ga", "Ga", "Ga", "Ga", "Ga", "Er", "Er", "Er", "Er", "Er", "Er", "Ga", "Ga", "Ga", "Ga", "Ga", "Ga", "Ga", "Ga", "Ga", "Ga", "Ga", "Ga", "Er", "Er", "Er", "Er", "Er", "Er"], "cartesian_positions_angstrom": [[6.221, 11.102, -16.831], [2.148, 11.101, -16.831], [2.119, 7.3, -16.859], [6.249, 7.3, -16.858], [2.154, 3.458, -16.861], [6.215, 3.459, -16.862], [0.009, 11.432, -15.753], [8.36, 3.542, -15.752], [4.185, 11.642, -15.582], [8.36, 7.281, -15.542], [4.184, 7.257, -15.474], [4.185, 3.425, -15.448], [2.066, 9.225, -14.482], [6.298, 9.226, -14.481], [2.058, 5.444, -14.435], [6.313, 5.444, -14.435], [1.935, 1.466, -14.437], [6.435, 1.467, -14.437], [8.357, 10.875, -13.374], [4.18, 10.677, -13.325], [0.009, 3.627, -13.308], [4.183, 3.434, -12.959], [6.224, 7.331, -11.85], [2.136, 7.332, -11.85], [4.18, 5.598, -11.553], [8.356, 5.758, -11.497], [0.004, 0.303, -11.251], [2.265, 1.724, -11.414], [6.094, 1.726, -11.415], [4.18, 11.799, -11.126], [0.003, 10.32, -9.472], [6.306, 8.847, -9.574], [2.054, 8.848, -9.574], [4.18, 10.169, -9.349], [8.355, 4.489, -9.348], [4.179, 4.567, -9.276], [2.123, 3.193, -9.288], [6.236, 3.192, -9.287], [8.354, 11.655, -7.331], [4.178, 11.661, -7.315], [8.354, 5.834, -7.267], [4.177, 5.898, -7.228], [6.291, 7.42, -7.348], [2.064, 7.42, -7.349], [2.087, 1.452, -7.324], [6.269, 1.452, -7.324], [0.0, 10.334, -5.22], [6.264, 8.96, -5.22], [0.0, 4.429, -5.22], [6.264, 3.055, -5.22], [4.176, 10.334, -5.22], [2.088, 8.96, -5.22], [4.176, 4.429, -5.22], [2.088, 3.055, -5.22], [0.0, 11.708, -3.132], [6.264, 7.381, -3.132], [0.0, 5.803, -3.132], [6.264, 1.476, -3.132], [4.176, 11.708, -3.132], [2.088, 7.381, -3.132], [4.176, 5.803, -3.132], [2.088, 1.476, -3.132], [0.0, 10.334, -1.044], [6.264, 8.96, -1.044], [0.0, 4.429, -1.044], [6.264, 3.055, -1.044], [4.176, 10.334, -1.044], [2.088, 8.96, -1.044], [4.176, 4.429, -1.044], [2.088, 3.055, -1.044], [0.0, 11.708, 1.044], [6.264, 7.381, 1.044], [0.0, 5.803, 1.044], [6.264, 1.476, 1.044], [4.176, 11.708, 1.044], [2.088, 7.381, 1.044], [4.176, 5.803, 1.044], [2.088, 1.476, 1.044], [0.0, 10.334, 3.132], [6.264, 8.96, 3.132], [0.0, 4.429, 3.132], [6.264, 3.055, 3.132], [4.176, 10.334, 3.132], [2.088, 8.96, 3.132], [4.176, 4.429, 3.132], [2.088, 3.055, 3.132], [0.0, 11.708, 5.22], [6.264, 7.381, 5.22], [0.0, 5.803, 5.22], [6.264, 1.476, 5.22], [4.176, 11.708, 5.22], [2.088, 7.381, 5.22], [4.176, 5.803, 5.22], [2.088, 1.476, 5.22], [4.228, 4.462, 7.261], [8.288, 4.532, 7.31], [0.024, 10.407, 7.348], [4.15, 10.406, 7.348], [6.291, 3.032, 7.229], [2.054, 3.132, 7.325], [2.086, 8.901, 7.426], [6.263, 9.016, 7.393], [6.156, 5.694, 8.456], [4.166, 11.979, 9.344], [0.004, 11.976, 9.348], [6.282, 7.877, 9.657], [2.077, 7.902, 9.688], [2.085, 1.859, 9.667], [6.261, 1.852, 9.64], [0.009, 6.172, 10.791], [4.157, 6.186, 10.806], [0.01, 10.172, 11.187], [4.157, 10.176, 11.188], [6.261, 4.178, 12.275], [2.082, 4.158, 12.258], [2.084, 0.37, 12.325], [6.259, 0.372, 12.315], [6.257, 8.397, 12.436], [2.085, 8.378, 12.454], [-0.01, 2.319, 13.334], [4.177, 2.319, 13.334], [-0.004, 6.448, 13.455], [4.172, 6.443, 13.467], [-0.004, 10.522, 13.62], [4.172, 10.523, 13.621], [6.263, 6.156, 14.689], [2.081, 6.133, 14.685], [6.26, 2.365, 14.727], [2.084, 2.37, 14.719], [6.26, 10.205, 14.787], [2.084, 10.218, 14.782], [-0.003, 4.301, 15.9], [4.172, 4.301, 15.9], [-0.012, 8.272, 15.93], [4.182, 8.273, 15.931], [0.0, 0.453, 16.043], [4.169, 0.453, 16.044], [6.26, 2.375, 17.183], [2.085, 2.376, 17.164], [6.261, 6.331, 17.124], [2.084, 6.337, 17.12], [6.26, 10.334, 17.169], [2.084, 10.299, 17.159], [0.0, 2.442, 18.42], [4.169, 2.441, 18.42], [-0.003, 6.242, 18.36], [4.172, 6.242, 18.359], [0.004, 10.194, 18.375], [4.165, 10.194, 18.376], [2.086, 4.367, 19.589], [6.261, 4.359, 19.61], [2.085, 8.262, 19.555], [6.261, 8.294, 19.529], [2.086, 0.388, 19.552], [6.261, 0.381, 19.58]]}}, {"contact_face": "(10-10)", "contact_strains_percent": [2.0, -4.2], "area_angstrom2": 98.6, "formula": "As27Er23Ga82Sb24", "electron_barrier_eV": 0.22, "hole_barrier_eV": 0.19, "interface_energy_J_per_m2": 0.61, "rough_electron_barriers_at_the_semiconductors_upper_and_lower_faces_from_the_field_in_its_middle_eV": [0.16, 0.29], "k_mesh": [4, 2, 1], "largest_force_eV_per_angstrom": 0.06, "relaxation_settled": true, "thickest_mixed_layer_angstrom": 1.0, "contact_atoms": 59, "contact_atoms_over_3.6_angstrom_from_the_semiconductors": 36, "structure_from_the_learned_potential": {"lattice_angstrom": [[0.0, 5.905, 0.0], [-16.703, 0.0, 0.0], [4.131, 1.816, 37.873]], "species": ["Ga", "Ga", "Ga", "Ga", "Ga", "Ga", "Ga", "Ga", "Ga", "Ga", "Ga", "Ga", "As", "Er", "Er", "Er", "Er", "Er", "As", "As", "Ga", "As", "Sb", "Sb", "Sb", "Sb", "Ga", "Ga", "Ga", "Ga", "As", "Ga", "Ga", "As", "As", "Ga", "As", "Ga", "Ga", "Ga", "Ga", "Ga", "Sb", "Sb", "Sb", "Sb", "As", "Ga", "As", "Ga", "As", "Ga", "As", "Ga", "Ga", "Sb", "Ga", "Sb", "Ga", "Sb", "Ga", "Sb", "As", "Ga", "As", "Ga", "As", "Ga", "As", "Ga", "Ga", "Sb", "Ga", "Sb", "Ga", "Sb", "Ga", "Sb", "As", "Ga", "As", "Ga", "As", "Ga", "As", "Ga", "Ga", "Sb", "Ga", "Sb", "Ga", "Sb", "Ga", "Sb", "As", "As", "As", "As", "Ga", "Ga", "Ga", "Ga", "Ga", "Ga", "Ga", "Ga", "Sb", "Sb", "Sb", "Sb", "Ga", "As", "As", "As", "Er", "Er", "Er", "Er", "Er", "Er", "Ga", "Ga", "Ga", "Ga", "Ga", "Ga", "Ga", "Ga", "Ga", "Ga", "Ga", "Ga", "Er", "Er", "Er", "Er", "Er", "Er", "Ga", "Ga", "Ga", "Ga", "Ga", "Ga", "Ga", "Ga", "Ga", "Ga", "Ga", "Ga", "Er", "Er", "Er", "Er", "Er", "Er"], "cartesian_positions_angstrom": [[-11.056, 6.277, -16.879], [-13.892, 2.987, -16.996], [-5.549, 6.216, -16.955], [-0.027, 6.152, -16.977], [-8.201, 3.127, -16.912], [-2.719, 3.016, -16.947], [-4.102, 4.673, -15.875], [-15.252, 4.632, -15.82], [-9.844, 4.47, -15.707], [-1.364, 1.625, -15.476], [-6.955, 1.566, -15.458], [-12.201, 3.402, -15.249], [-12.617, 0.773, -15.056], [-6.83, 4.482, -14.55], [-1.421, 4.571, -14.59], [-9.738, 1.539, -14.413], [-15.257, 1.755, -14.502], [-4.148, 1.633, -14.37], [-4.103, 4.458, -13.437], [-15.579, 4.589, -13.373], [-12.955, 4.646, -13.266], [-9.347, 4.429, -13.304], [-2.022, 1.597, -11.82], [-6.316, 1.598, -11.837], [-10.582, 1.575, -11.485], [-14.459, 1.637, -11.492], [-8.455, 5.93, -11.383], [-4.174, 5.989, -11.328], [-16.576, 6.006, -11.313], [-12.53, 5.791, -11.149], [-4.173, 4.413, -9.425], [-6.269, 3.006, -9.558], [-2.071, 3.024, -9.553], [-8.332, 4.432, -9.396], [-0.008, 4.449, -9.382], [-10.439, 3.093, -9.385], [-12.523, 4.423, -9.164], [-14.611, 3.112, -9.366], [-4.174, 5.797, -7.318], [-8.322, 5.8, -7.307], [-0.025, 5.812, -7.294], [-12.522, 5.87, -7.213], [-6.249, 1.498, -7.367], [-2.1, 1.506, -7.369], [-10.402, 1.487, -7.305], [-14.643, 1.488, -7.303], [-12.527, 4.429, -5.22], [-14.615, 3.055, -5.22], [-8.351, 4.429, -5.22], [-10.439, 3.055, -5.22], [-4.176, 4.429, -5.22], [-6.264, 3.055, -5.22], [-16.703, 4.429, -5.22], [-2.088, 3.055, -5.22], [-12.527, 5.803, -3.132], [-14.615, 1.476, -3.132], [-8.351, 5.803, -3.132], [-10.439, 1.476, -3.132], [-4.176, 5.803, -3.132], [-6.264, 1.476, -3.132], [-16.703, 5.803, -3.132], [-2.088, 1.476, -3.132], [-12.527, 4.429, -1.044], [-14.615, 3.055, -1.044], [-8.351, 4.429, -1.044], [-10.439, 3.055, -1.044], [-4.176, 4.429, -1.044], [-6.264, 3.055, -1.044], [-16.703, 4.429, -1.044], [-2.088, 3.055, -1.044], [-12.527, 5.803, 1.044], [-14.615, 1.476, 1.044], [-8.351, 5.803, 1.044], [-10.439, 1.476, 1.044], [-4.176, 5.803, 1.044], [-6.264, 1.476, 1.044], [-16.703, 5.803, 1.044], [-2.088, 1.476, 1.044], [-12.527, 4.429, 3.132], [-14.615, 3.055, 3.132], [-8.351, 4.429, 3.132], [-10.439, 3.055, 3.132], [-4.176, 4.429, 3.132], [-6.264, 3.055, 3.132], [-16.703, 4.429, 3.132], [-2.088, 3.055, 3.132], [-12.527, 5.803, 5.22], [-14.615, 1.476, 5.22], [-8.351, 5.803, 5.22], [-10.439, 1.476, 5.22], [-4.176, 5.803, 5.22], [-6.264, 1.476, 5.22], [-16.703, 5.803, 5.22], [-2.088, 1.476, 5.22], [-12.534, 4.334, 7.14], [-4.175, 4.404, 7.308], [-8.362, 4.45, 7.335], [0.007, 4.449, 7.338], [-10.437, 3.065, 7.272], [-14.626, 3.05, 7.286], [-2.062, 3.011, 7.396], [-6.29, 3.014, 7.397], [-4.177, 6.003, 9.194], [-12.525, 5.404, 9.305], [-8.384, 5.935, 9.362], [-16.674, 5.932, 9.367], [-10.638, 1.446, 9.328], [-14.413, 1.441, 9.361], [-2.068, 1.648, 9.709], [-6.289, 1.648, 9.71], [-12.507, 2.934, 10.633], [-4.195, 4.624, 11.353], [-9.523, 4.699, 11.324], [-15.539, 4.646, 11.308], [-4.193, 1.873, 12.273], [-9.62, 1.971, 12.339], [-12.538, 5.176, 12.405], [-15.38, 1.96, 12.405], [-6.887, 4.875, 12.511], [-1.465, 4.824, 12.49], [-12.465, 2.203, 13.191], [-1.439, 1.912, 13.377], [-6.906, 1.977, 13.422], [-15.303, 5.061, 13.695], [-9.663, 5.042, 13.73], [-4.108, 5.023, 13.781], [-11.173, 0.718, 14.725], [-13.916, 3.409, 14.736], [-2.833, 3.272, 14.836], [-8.322, 3.377, 14.852], [-5.658, 0.534, 14.914], [-0.15, 0.51, 14.877], [-13.932, 0.567, 15.973], [-11.15, 3.546, 15.977], [-2.795, 0.5, 16.11], [-16.718, 3.431, 16.007], [-8.348, 0.551, 16.072], [-5.588, 3.448, 16.089], [-11.17, 0.568, 17.168], [-8.364, 3.497, 17.272], [-16.641, 0.587, 17.283], [-13.893, 3.53, 17.182], [-5.488, 0.611, 17.347], [-2.718, 3.539, 17.257], [-12.52, 2.047, 18.46], [-9.753, 5.042, 18.461], [-1.491, 1.912, 18.516], [-15.349, 4.9, 18.484], [-7.093, 1.913, 18.567], [-4.282, 4.81, 18.535], [-15.306, 2.009, 19.68], [-12.527, 4.957, 19.702], [-4.222, 1.98, 19.824], [-1.415, 4.922, 19.706], [-9.776, 2.051, 19.721], [-6.979, 4.959, 19.696]]}, "structure_relaxed_in_r2scan": {"lattice_angstrom": [[0.0, 5.905, 0.0], [-16.703, 0.0, 0.0], [4.185, 1.962, 37.652]], "species": ["Ga", "Ga", "Ga", "Ga", "Ga", "Ga", "Ga", "Ga", "Ga", "Ga", "Ga", "Ga", "As", "Er", "Er", "Er", "Er", "Er", "As", "As", "Ga", "As", "Sb", "Sb", "Sb", "Sb", "Ga", "Ga", "Ga", "Ga", "As", "Ga", "Ga", "As", "As", "Ga", "As", "Ga", "Ga", "Ga", "Ga", "Ga", "Sb", "Sb", "Sb", "Sb", "As", "Ga", "As", "Ga", "As", "Ga", "As", "Ga", "Ga", "Sb", "Ga", "Sb", "Ga", "Sb", "Ga", "Sb", "As", "Ga", "As", "Ga", "As", "Ga", "As", "Ga", "Ga", "Sb", "Ga", "Sb", "Ga", "Sb", "Ga", "Sb", "As", "Ga", "As", "Ga", "As", "Ga", "As", "Ga", "Ga", "Sb", "Ga", "Sb", "Ga", "Sb", "Ga", "Sb", "As", "As", "As", "As", "Ga", "Ga", "Ga", "Ga", "Ga", "Ga", "Ga", "Ga", "Sb", "Sb", "Sb", "Sb", "Ga", "As", "As", "As", "Er", "Er", "Er", "Er", "Er", "Er", "Ga", "Ga", "Ga", "Ga", "Ga", "Ga", "Ga", "Ga", "Ga", "Ga", "Ga", "Ga", "Er", "Er", "Er", "Er", "Er", "Er", "Ga", "Ga", "Ga", "Ga", "Ga", "Ga", "Ga", "Ga", "Ga", "Ga", "Ga", "Ga", "Er", "Er", "Er", "Er", "Er", "Er"], "cartesian_positions_angstrom": [[-10.937, 6.225, -16.884], [-13.961, 2.906, -16.852], [-5.666, 5.991, -16.885], [0.07, 6.108, -16.909], [-8.378, 2.948, -16.836], [-2.871, 2.834, -16.83], [-4.005, 4.69, -15.805], [-15.606, 4.303, -15.741], [-9.761, 4.534, -15.605], [-1.454, 1.405, -15.447], [-6.955, 1.532, -15.439], [-12.343, 4.161, -15.374], [-12.656, 1.211, -15.399], [-6.849, 4.395, -14.535], [-1.514, 4.271, -14.398], [-9.766, 1.622, -14.432], [-15.42, 1.496, -14.446], [-4.226, 1.548, -14.373], [-4.216, 4.42, -13.375], [-15.681, 4.586, -13.283], [-13.171, 4.259, -13.017], [-9.31, 4.351, -13.212], [-1.975, 1.718, -11.848], [-6.288, 1.63, -11.82], [-10.548, 1.5, -11.516], [-14.313, 1.686, -11.544], [-8.389, 5.918, -11.371], [-4.128, 6.045, -11.341], [-16.548, 6.097, -11.323], [-12.492, 5.714, -11.157], [-4.139, 4.465, -9.42], [-6.233, 3.038, -9.547], [-2.046, 3.083, -9.545], [-8.311, 4.431, -9.384], [0.029, 4.52, -9.383], [-10.42, 3.075, -9.422], [-12.497, 4.416, -9.132], [-14.591, 3.138, -9.373], [-4.156, 5.823, -7.31], [-8.311, 5.807, -7.302], [-0.011, 5.837, -7.273], [-12.5, 5.886, -7.199], [-6.237, 1.51, -7.37], [-2.077, 1.533, -7.376], [-10.385, 1.495, -7.319], [-14.628, 1.497, -7.32], [-12.527, 4.429, -5.22], [-14.615, 3.055, -5.22], [-8.351, 4.429, -5.22], [-10.439, 3.055, -5.22], [-4.176, 4.429, -5.22], [-6.264, 3.055, -5.22], [-16.703, 4.429, -5.22], [-2.088, 3.055, -5.22], [-12.527, 5.803, -3.132], [-14.615, 1.476, -3.132], [-8.351, 5.803, -3.132], [-10.439, 1.476, -3.132], [-4.176, 5.803, -3.132], [-6.264, 1.476, -3.132], [-16.703, 5.803, -3.132], [-2.088, 1.476, -3.132], [-12.527, 4.429, -1.044], [-14.615, 3.055, -1.044], [-8.351, 4.429, -1.044], [-10.439, 3.055, -1.044], [-4.176, 4.429, -1.044], [-6.264, 3.055, -1.044], [-16.703, 4.429, -1.044], [-2.088, 3.055, -1.044], [-12.527, 5.803, 1.044], [-14.615, 1.476, 1.044], [-8.351, 5.803, 1.044], [-10.439, 1.476, 1.044], [-4.176, 5.803, 1.044], [-6.264, 1.476, 1.044], [-16.703, 5.803, 1.044], [-2.088, 1.476, 1.044], [-12.527, 4.429, 3.132], [-14.615, 3.055, 3.132], [-8.351, 4.429, 3.132], [-10.439, 3.055, 3.132], [-4.176, 4.429, 3.132], [-6.264, 3.055, 3.132], [-16.703, 4.429, 3.132], [-2.088, 3.055, 3.132], [-12.527, 5.803, 5.22], [-14.615, 1.476, 5.22], [-8.351, 5.803, 5.22], [-10.439, 1.476, 5.22], [-4.176, 5.803, 5.22], [-6.264, 1.476, 5.22], [-16.703, 5.803, 5.22], [-2.088, 1.476, 5.22], [-12.529, 4.356, 7.173], [-4.172, 4.377, 7.286], [-8.359, 4.454, 7.331], [0.007, 4.447, 7.329], [-10.443, 3.06, 7.296], [-14.61, 3.049, 7.306], [-2.058, 3.0, 7.398], [-6.295, 3.007, 7.398], [-4.173, 5.97, 9.167], [-12.515, 5.428, 9.359], [-8.371, 5.906, 9.385], [-16.672, 5.923, 9.363], [-10.617, 1.454, 9.376], [-14.419, 1.451, 9.401], [-2.088, 1.629, 9.715], [-6.255, 1.622, 9.703], [-12.492, 2.908, 10.696], [-4.209, 4.588, 11.298], [-9.486, 4.56, 11.24], [-15.592, 4.544, 11.226], [-4.204, 1.92, 12.291], [-9.667, 1.977, 12.395], [-12.537, 5.134, 12.437], [-15.396, 1.962, 12.404], [-6.889, 4.895, 12.455], [-1.47, 4.85, 12.416], [-12.528, 2.1, 13.24], [-1.476, 1.919, 13.346], [-6.932, 2.015, 13.367], [-15.338, 5.035, 13.607], [-9.66, 5.03, 13.631], [-4.062, 5.098, 13.692], [-11.134, 0.675, 14.7], [-13.952, 3.432, 14.684], [-2.822, 3.354, 14.752], [-8.355, 3.388, 14.784], [-5.644, 0.57, 14.788], [-0.06, 0.603, 14.778], [-13.934, 0.57, 15.923], [-11.153, 3.521, 15.905], [-2.782, 0.523, 16.023], [-16.728, 3.46, 15.965], [-8.342, 0.535, 15.982], [-5.594, 3.483, 15.99], [-11.134, 0.512, 17.114], [-8.333, 3.516, 17.182], [-16.727, 0.472, 17.167], [-13.927, 3.491, 17.115], [-5.531, 0.567, 17.18], [-2.812, 3.48, 17.166], [-12.524, 1.986, 18.329], [-9.8, 4.915, 18.384], [-1.359, 2.037, 18.366], [-15.279, 4.989, 18.402], [-7.041, 1.938, 18.396], [-4.184, 4.969, 18.406], [-15.286, 2.03, 19.493], [-12.556, 4.934, 19.534], [-4.155, 2.004, 19.551], [-1.415, 4.968, 19.566], [-9.723, 1.972, 19.604], [-6.996, 5.004, 19.558]]}}, {"contact_face": "(10-10)", "contact_strains_percent": [3.0, -5.2], "area_angstrom2": 98.6, "formula": "As22Er24Ga85Sb25", "electron_barrier_eV": -0.02, "hole_barrier_eV": 0.44, "interface_energy_J_per_m2": 0.54, "rough_electron_barriers_at_the_semiconductors_upper_and_lower_faces_from_the_field_in_its_middle_eV": [0.03, -0.08], "k_mesh": [4, 2, 1], "largest_force_eV_per_angstrom": 0.059, "relaxation_settled": true, "thickest_mixed_layer_angstrom": 0.0, "contact_atoms": 64, "contact_atoms_over_3.6_angstrom_from_the_semiconductors": 43, "structure_from_the_learned_potential": {"lattice_angstrom": [[8.351, 0.0, 0.0], [0.0, 11.811, 0.0], [-2.53, -2.499, 37.559]], "species": ["Ga", "Ga", "Ga", "Ga", "Ga", "Ga", "Er", "Er", "Er", "Er", "Er", "Er", "Ga", "Ga", "Ga", "Ga", "Sb", "Ga", "Sb", "Ga", "Ga", "Sb", "Ga", "Sb", "Ga", "As", "As", "Ga", "As", "As", "Ga", "Ga", "Ga", "Ga", "Ga", "Ga", "Sb", "Sb", "Sb", "Sb", "As", "Ga", "As", "Ga", "As", "Ga", "As", "Ga", "Ga", "Sb", "Ga", "Sb", "Ga", "Sb", "Ga", "Sb", "As", "Ga", "As", "Ga", "As", "Ga", "As", "Ga", "Ga", "Sb", "Ga", "Sb", "Ga", "Sb", "Ga", "Sb", "As", "Ga", "As", "Ga", "As", "Ga", "As", "Ga", "Ga", "Sb", "Ga", "Sb", "Ga", "Sb", "Ga", "Sb", "As", "As", "As", "Ga", "Ga", "As", "Ga", "Ga", "Ga", "Ga", "Sb", "Sb", "Ga", "Ga", "Sb", "Sb", "Ga", "Sb", "As", "As", "Er", "Er", "Er", "Er", "Er", "Er", "Ga", "Ga", "Ga", "Ga", "Ga", "Ga", "Ga", "Ga", "Ga", "Ga", "Ga", "Ga", "Er", "Er", "Er", "Er", "Er", "Er", "Ga", "Ga", "Ga", "Ga", "Ga", "Ga", "Ga", "Ga", "Ga", "Ga", "Ga", "Ga", "Er", "Er", "Er", "Er", "Er", "Er", "Ga", "Ga", "Ga", "Ga", "Ga", "Ga"], "cartesian_positions_angstrom": [[2.474, 5.773, -15.278], [2.565, 1.858, -15.302], [6.682, 9.728, -15.272], [2.501, 9.75, -15.204], [6.732, 1.854, -15.269], [6.692, 5.772, -15.146], [4.641, 11.751, -14.345], [0.437, 11.762, -14.343], [4.675, 3.806, -14.336], [0.387, 3.751, -14.298], [4.562, 7.712, -14.166], [0.383, 7.708, -14.162], [2.485, 5.073, -12.871], [6.637, 10.02, -12.78], [2.498, 10.243, -12.734], [2.669, 2.279, -12.766], [5.193, 1.917, -11.845], [0.268, 5.666, -11.612], [0.314, 1.891, -11.647], [0.314, 10.976, -11.55], [4.602, 11.058, -11.529], [6.566, 7.472, -11.607], [4.395, 5.82, -11.478], [2.366, 7.767, -11.594], [1.834, 3.038, -9.581], [8.206, 4.544, -9.402], [3.988, 4.515, -9.4], [6.046, 3.143, -9.523], [4.355, 10.276, -9.241], [0.124, 10.247, -9.239], [6.415, 8.866, -9.316], [2.241, 8.96, -9.248], [4.127, 5.778, -7.271], [8.307, 5.803, -7.27], [0.041, 11.764, -7.274], [4.236, 11.772, -7.262], [2.119, 1.526, -7.406], [6.299, 1.546, -7.404], [6.226, 7.323, -7.256], [2.069, 7.33, -7.258], [0.0, 10.334, -5.22], [6.264, 8.96, -5.22], [0.0, 4.429, -5.22], [6.264, 3.055, -5.22], [4.176, 10.334, -5.22], [2.088, 8.96, -5.22], [4.176, 4.429, -5.22], [2.088, 3.055, -5.22], [0.0, 11.708, -3.132], [6.264, 7.381, -3.132], [0.0, 5.803, -3.132], [6.264, 1.476, -3.132], [4.176, 11.708, -3.132], [2.088, 7.381, -3.132], [4.176, 5.803, -3.132], [2.088, 1.476, -3.132], [0.0, 10.334, -1.044], [6.264, 8.96, -1.044], [0.0, 4.429, -1.044], [6.264, 3.055, -1.044], [4.176, 10.334, -1.044], [2.088, 8.96, -1.044], [4.176, 4.429, -1.044], [2.088, 3.055, -1.044], [0.0, 11.708, 1.044], [6.264, 7.381, 1.044], [0.0, 5.803, 1.044], [6.264, 1.476, 1.044], [4.176, 11.708, 1.044], [2.088, 7.381, 1.044], [4.176, 5.803, 1.044], [2.088, 1.476, 1.044], [0.0, 10.334, 3.132], [6.264, 8.96, 3.132], [0.0, 4.429, 3.132], [6.264, 3.055, 3.132], [4.176, 10.334, 3.132], [2.088, 8.96, 3.132], [4.176, 4.429, 3.132], [2.088, 3.055, 3.132], [0.0, 11.708, 5.22], [6.264, 7.381, 5.22], [0.0, 5.803, 5.22], [6.264, 1.476, 5.22], [4.176, 11.708, 5.22], [2.088, 7.381, 5.22], [4.176, 5.803, 5.22], [2.088, 1.476, 5.22], [4.176, 4.233, 7.174], [4.172, 10.415, 7.269], [8.348, 10.394, 7.29], [6.254, 9.091, 7.214], [2.091, 9.089, 7.216], [0.001, 4.412, 7.373], [2.043, 2.917, 7.445], [6.311, 2.917, 7.446], [4.18, 5.994, 8.764], [0.002, 6.134, 9.206], [6.117, 7.618, 9.325], [2.241, 7.616, 9.328], [-0.004, 11.705, 9.406], [4.172, 11.485, 9.536], [2.134, 1.426, 9.781], [6.209, 1.425, 9.782], [4.178, 9.209, 10.865], [4.161, 4.866, 11.152], [0.001, 9.395, 11.269], [8.338, 4.902, 11.34], [6.284, 11.224, 12.377], [2.06, 11.223, 12.38], [6.331, 7.196, 12.413], [2.013, 7.2, 12.418], [6.303, 3.215, 12.5], [2.038, 3.215, 12.5], [4.173, 9.206, 13.369], [-0.005, 1.29, 13.401], [4.171, 1.299, 13.373], [-0.007, 9.282, 13.671], [4.185, 5.266, 13.705], [0.01, 5.252, 13.727], [4.169, 11.174, 14.791], [4.17, 7.315, 14.829], [4.165, 3.198, 14.868], [-0.013, 3.195, 14.896], [8.339, 7.272, 14.888], [-0.006, 11.261, 14.909], [2.095, 9.216, 16.029], [2.093, 5.255, 16.066], [2.096, 1.311, 16.044], [6.248, 9.217, 16.033], [6.251, 5.254, 16.068], [6.246, 1.31, 16.046], [4.17, 7.229, 17.233], [4.171, 3.3, 17.27], [4.17, 11.148, 17.218], [-0.004, 7.221, 17.28], [-0.002, 3.302, 17.287], [-0.005, 11.163, 17.285], [4.165, 9.186, 18.524], [4.167, 5.274, 18.566], [4.168, 1.314, 18.52], [-0.003, 9.19, 18.546], [-0.02, 5.263, 18.592], [-0.01, 1.329, 18.542], [2.096, 11.167, 19.759], [2.088, 7.22, 19.779], [2.086, 3.292, 19.785], [6.261, 11.164, 19.744], [6.247, 7.23, 19.783], [6.245, 3.289, 19.785], [4.167, 9.207, 20.916], [4.161, 5.218, 20.995], [4.174, 1.339, 20.919], [0.003, 9.173, 20.932], [-0.02, 5.281, 21.017], [-0.002, 1.326, 20.918]]}, "structure_relaxed_in_r2scan": {"lattice_angstrom": [[8.351, 0.0, 0.0], [0.0, 11.811, 0.0], [-2.546, -2.487, 37.471]], "species": ["Ga", "Ga", "Ga", "Ga", "Ga", "Ga", "Er", "Er", "Er", "Er", "Er", "Er", "Ga", "Ga", "Ga", "Ga", "Sb", "Ga", "Sb", "Ga", "Ga", "Sb", "Ga", "Sb", "Ga", "As", "As", "Ga", "As", "As", "Ga", "Ga", "Ga", "Ga", "Ga", "Ga", "Sb", "Sb", "Sb", "Sb", "As", "Ga", "As", "Ga", "As", "Ga", "As", "Ga", "Ga", "Sb", "Ga", "Sb", "Ga", "Sb", "Ga", "Sb", "As", "Ga", "As", "Ga", "As", "Ga", "As", "Ga", "Ga", "Sb", "Ga", "Sb", "Ga", "Sb", "Ga", "Sb", "As", "Ga", "As", "Ga", "As", "Ga", "As", "Ga", "Ga", "Sb", "Ga", "Sb", "Ga", "Sb", "Ga", "Sb", "As", "As", "As", "Ga", "Ga", "As", "Ga", "Ga", "Ga", "Ga", "Sb", "Sb", "Ga", "Ga", "Sb", "Sb", "Ga", "Sb", "As", "As", "Er", "Er", "Er", "Er", "Er", "Er", "Ga", "Ga", "Ga", "Ga", "Ga", "Ga", "Ga", "Ga", "Ga", "Ga", "Ga", "Ga", "Er", "Er", "Er", "Er", "Er", "Er", "Ga", "Ga", "Ga", "Ga", "Ga", "Ga", "Ga", "Ga", "Ga", "Ga", "Ga", "Ga", "Er", "Er", "Er", "Er", "Er", "Er", "Ga", "Ga", "Ga", "Ga", "Ga", "Ga"], "cartesian_positions_angstrom": [[2.494, 5.786, -15.248], [2.588, 1.849, -15.255], [6.704, 9.713, -15.245], [2.51, 9.733, -15.18], [6.748, 1.843, -15.187], [6.699, 5.77, -15.014], [4.654, 11.73, -14.363], [0.458, 11.754, -14.339], [4.673, 3.82, -14.362], [0.428, 3.757, -14.313], [4.566, 7.701, -14.185], [0.406, 7.697, -14.178], [2.505, 5.093, -12.874], [6.638, 10.029, -12.785], [2.51, 10.223, -12.741], [2.686, 2.326, -12.744], [5.205, 1.971, -11.873], [0.138, 5.558, -11.73], [0.338, 1.909, -11.657], [0.327, 10.985, -11.572], [4.604, 11.093, -11.562], [6.56, 7.53, -11.619], [4.426, 5.835, -11.504], [2.34, 7.74, -11.62], [1.794, 3.04, -9.564], [8.165, 4.542, -9.41], [3.972, 4.534, -9.397], [6.006, 3.134, -9.506], [4.35, 10.275, -9.264], [0.134, 10.246, -9.249], [6.416, 8.867, -9.322], [2.244, 8.939, -9.273], [4.12, 5.778, -7.271], [8.3, 5.796, -7.282], [0.047, 11.757, -7.285], [4.238, 11.758, -7.278], [2.126, 1.522, -7.399], [6.3, 1.536, -7.395], [6.222, 7.327, -7.253], [2.062, 7.334, -7.256], [0.0, 10.334, -5.22], [6.264, 8.96, -5.22], [0.0, 4.429, -5.22], [6.264, 3.055, -5.22], [4.176, 10.334, -5.22], [2.088, 8.96, -5.22], [4.176, 4.429, -5.22], [2.088, 3.055, -5.22], [0.0, 11.708, -3.132], [6.264, 7.381, -3.132], [0.0, 5.803, -3.132], [6.264, 1.476, -3.132], [4.176, 11.708, -3.132], [2.088, 7.381, -3.132], [4.176, 5.803, -3.132], [2.088, 1.476, -3.132], [0.0, 10.334, -1.044], [6.264, 8.96, -1.044], [0.0, 4.429, -1.044], [6.264, 3.055, -1.044], [4.176, 10.334, -1.044], [2.088, 8.96, -1.044], [4.176, 4.429, -1.044], [2.088, 3.055, -1.044], [0.0, 11.708, 1.044], [6.264, 7.381, 1.044], [0.0, 5.803, 1.044], [6.264, 1.476, 1.044], [4.176, 11.708, 1.044], [2.088, 7.381, 1.044], [4.176, 5.803, 1.044], [2.088, 1.476, 1.044], [0.0, 10.334, 3.132], [6.264, 8.96, 3.132], [0.0, 4.429, 3.132], [6.264, 3.055, 3.132], [4.176, 10.334, 3.132], [2.088, 8.96, 3.132], [4.176, 4.429, 3.132], [2.088, 3.055, 3.132], [0.0, 11.708, 5.22], [6.264, 7.381, 5.22], [0.0, 5.803, 5.22], [6.264, 1.476, 5.22], [4.176, 11.708, 5.22], [2.088, 7.381, 5.22], [4.176, 5.803, 5.22], [2.088, 1.476, 5.22], [4.177, 4.231, 7.179], [4.174, 10.425, 7.27], [8.35, 10.407, 7.295], [6.259, 9.085, 7.238], [2.089, 9.085, 7.238], [0.0, 4.388, 7.346], [2.044, 2.898, 7.462], [6.308, 2.896, 7.462], [4.178, 6.018, 8.769], [-0.0, 6.121, 9.174], [6.134, 7.614, 9.361], [2.218, 7.61, 9.359], [-0.001, 11.683, 9.455], [4.174, 11.5, 9.548], [2.137, 1.441, 9.812], [6.212, 1.441, 9.812], [4.169, 9.269, 10.896], [4.172, 4.845, 11.15], [0.001, 9.464, 11.218], [8.346, 4.905, 11.342], [6.297, 11.228, 12.434], [2.053, 11.23, 12.431], [6.331, 7.177, 12.44], [2.018, 7.177, 12.44], [6.302, 3.222, 12.528], [2.043, 3.223, 12.528], [4.178, 9.229, 13.341], [-0.003, 1.296, 13.35], [4.172, 1.296, 13.331], [0.001, 9.275, 13.637], [4.175, 5.268, 13.703], [0.004, 5.243, 13.731], [4.176, 11.19, 14.785], [4.165, 7.33, 14.802], [4.176, 3.182, 14.849], [-0.006, 3.167, 14.881], [8.339, 7.278, 14.858], [-0.003, 11.271, 14.874], [2.102, 9.232, 16.036], [2.103, 5.242, 16.038], [2.104, 1.308, 16.022], [6.243, 9.232, 16.033], [6.243, 5.243, 16.042], [6.242, 1.307, 16.026], [4.174, 7.227, 17.194], [4.169, 3.298, 17.25], [4.169, 11.167, 17.218], [0.012, 7.233, 17.236], [0.0, 3.301, 17.261], [0.001, 11.175, 17.258], [4.174, 9.186, 18.482], [4.169, 5.277, 18.534], [4.18, 1.324, 18.513], [-0.01, 9.197, 18.507], [-0.021, 5.27, 18.532], [-0.003, 1.335, 18.515], [2.102, 11.17, 19.746], [2.091, 7.23, 19.751], [2.089, 3.3, 19.752], [6.259, 11.165, 19.718], [6.247, 7.239, 19.754], [6.243, 3.296, 19.76], [4.176, 9.209, 20.881], [4.165, 5.194, 20.965], [4.182, 1.36, 20.917], [0.002, 9.184, 20.889], [-0.016, 5.285, 20.942], [-0.002, 1.337, 20.884]]}}, {"contact_face": "(11-21)", "contact_strains_percent": [4.7, -4.1], "area_angstrom2": 98.6, "formula": "As23Er22Ga88Sb24", "electron_barrier_eV": -0.05, "hole_barrier_eV": 0.46, "interface_energy_J_per_m2": 0.64, "rough_electron_barriers_at_the_semiconductors_upper_and_lower_faces_from_the_field_in_its_middle_eV": [-0.16, 0.05], "k_mesh": [4, 2, 1], "largest_force_eV_per_angstrom": 0.116, "relaxation_settled": true, "thickest_mixed_layer_angstrom": 1.2, "contact_atoms": 64, "contact_atoms_over_3.6_angstrom_from_the_semiconductors": 43, "structure_from_the_learned_potential": {"lattice_angstrom": [[4.176, 5.905, 0.0], [-12.527, 5.905, 0.0], [3.386, -2.391, 37.936]], "species": ["Er", "Er", "Er", "Ga", "Ga", "Ga", "Ga", "Ga", "Ga", "Er", "Er", "Er", "Ga", "Ga", "Ga", "Ga", "Ga", "Ga", "Ga", "Sb", "Sb", "Ga", "Ga", "Sb", "Ga", "Sb", "As", "As", "As", "Ga", "As", "Ga", "Ga", "Ga", "Ga", "Ga", "Ga", "Ga", "Sb", "Sb", "Sb", "Sb", "As", "Ga", "As", "Ga", "As", "Ga", "As", "Ga", "Ga", "Sb", "Ga", "Sb", "Ga", "Sb", "Ga", "Sb", "As", "Ga", "As", "Ga", "As", "Ga", "As", "Ga", "Ga", "Sb", "Ga", "Sb", "Ga", "Sb", "Ga", "Sb", "As", "Ga", "As", "Ga", "As", "Ga", "As", "Ga", "Ga", "Sb", "Ga", "Sb", "Ga", "Sb", "Ga", "Sb", "As", "As", "As", "Ga", "As", "Ga", "Ga", "Ga", "Ga", "Ga", "Ga", "Ga", "Sb", "Sb", "Sb", "Sb", "Er", "As", "As", "Ga", "Ga", "As", "Er", "Er", "Er", "Ga", "Ga", "Ga", "Ga", "Ga", "Ga", "Er", "Er", "Er", "Ga", "Ga", "Ga", "Ga", "Ga", "Ga", "Er", "Er", "Er", "Ga", "Ga", "Ga", "Ga", "Ga", "Ga", "Er", "Er", "Er", "Ga", "Ga", "Ga", "Ga", "Ga", "Ga", "Er", "Er", "Er", "Ga", "Ga", "Ga", "Ga", "Ga", "Ga"], "cartesian_positions_angstrom": [[1.445, 3.843, -16.306], [-5.525, 9.77, -16.325], [-4.128, 3.87, -16.177], [-4.032, 6.91, -15.342], [1.507, 6.688, -15.259], [-8.133, 8.808, -15.37], [-9.565, 6.767, -15.232], [-1.138, 3.212, -15.136], [-2.887, 9.17, -15.055], [-1.415, 6.385, -14.429], [0.073, 0.445, -14.334], [-6.725, 6.247, -14.355], [-10.109, 8.767, -13.629], [-3.031, 2.731, -13.602], [-9.028, 4.709, -13.597], [0.68, 4.606, -13.579], [-7.107, 9.596, -13.227], [-5.298, 3.695, -13.19], [-4.366, 5.713, -11.742], [-2.118, 7.41, -11.614], [-1.985, 1.409, -11.571], [-8.189, 11.414, -11.481], [0.029, 5.767, -11.452], [-6.356, 7.585, -11.552], [-8.345, 5.803, -11.459], [-10.426, 7.408, -11.422], [-4.178, 4.455, -9.488], [-8.312, 4.438, -9.395], [-0.022, 4.466, -9.361], [-2.068, 3.061, -9.468], [-8.352, 10.336, -9.291], [-2.061, 8.946, -9.417], [-10.483, 9.016, -9.355], [-6.238, 9.001, -9.331], [-4.162, 5.757, -7.338], [-8.336, 5.801, -7.304], [-0.006, 5.823, -7.28], [-8.363, 11.762, -7.252], [-2.105, 1.508, -7.338], [-2.1, 7.375, -7.32], [-10.426, 7.384, -7.308], [-6.237, 7.358, -7.304], [-8.351, 4.429, -5.22], [-6.264, 8.96, -5.22], [-4.176, 4.429, -5.22], [-6.264, 3.055, -5.22], [-8.351, 10.334, -5.22], [2.088, 3.055, -5.22], [0.0, 4.429, -5.22], [-2.088, 3.055, -5.22], [-8.351, 5.803, -3.132], [-6.264, 7.381, -3.132], [-4.176, 5.803, -3.132], [-2.088, 7.381, -3.132], [-8.351, 11.708, -3.132], [-10.439, 7.381, -3.132], [0.0, 5.803, -3.132], [-2.088, 1.476, -3.132], [-8.351, 4.429, -1.044], [-6.264, 8.96, -1.044], [-4.176, 4.429, -1.044], [-6.264, 3.055, -1.044], [-8.351, 10.334, -1.044], [2.088, 3.055, -1.044], [0.0, 4.429, -1.044], [-2.088, 3.055, -1.044], [-8.351, 5.803, 1.044], [-6.264, 7.381, 1.044], [-4.176, 5.803, 1.044], [-2.088, 7.381, 1.044], [-8.351, 11.708, 1.044], [-10.439, 7.381, 1.044], [0.0, 5.803, 1.044], [-2.088, 1.476, 1.044], [-8.351, 4.429, 3.132], [-6.264, 8.96, 3.132], [-4.176, 4.429, 3.132], [-6.264, 3.055, 3.132], [-8.351, 10.334, 3.132], [2.088, 3.055, 3.132], [0.0, 4.429, 3.132], [-2.088, 3.055, 3.132], [-8.351, 5.803, 5.22], [-6.264, 7.381, 5.22], [-4.176, 5.803, 5.22], [-2.088, 7.381, 5.22], [-8.351, 11.708, 5.22], [-10.439, 7.381, 5.22], [0.0, 5.803, 5.22], [-2.088, 1.476, 5.22], [0.075, 4.367, 7.227], [-8.427, 10.275, 7.267], [-8.331, 4.438, 7.308], [-6.296, 9.048, 7.242], [-4.199, 4.477, 7.358], [-2.065, 3.112, 7.247], [-2.071, 8.941, 7.322], [-10.44, 8.759, 7.452], [0.2, 5.83, 9.179], [-8.36, 11.598, 9.328], [-4.292, 6.094, 9.312], [-8.399, 5.843, 9.348], [-2.002, 1.558, 9.378], [-6.367, 7.648, 9.441], [-1.931, 7.433, 9.498], [-10.542, 7.344, 9.79], [-2.017, 4.394, 10.43], [-7.919, 4.31, 11.324], [-9.207, 10.195, 11.341], [0.84, 4.842, 11.41], [-5.879, 9.118, 11.717], [-4.36, 5.219, 11.703], [-8.24, 7.49, 12.226], [-0.871, 1.42, 12.337], [-2.415, 7.592, 12.497], [0.408, 6.864, 13.076], [-7.625, 10.667, 13.197], [-0.94, 4.604, 13.17], [-6.578, 4.977, 13.314], [-5.337, 7.109, 13.256], [-10.848, 7.04, 13.468], [-3.603, 3.839, 14.148], [1.947, 3.998, 14.193], [-5.058, 9.909, 14.397], [1.959, 6.944, 15.038], [-9.139, 6.974, 15.15], [-2.296, 9.132, 15.121], [-3.688, 7.076, 15.115], [-0.846, 3.09, 15.147], [-7.954, 9.128, 15.221], [-6.429, 6.291, 16.132], [-12.009, 6.231, 16.133], [-0.867, 6.252, 15.924], [-4.937, 3.464, 16.949], [-6.351, 9.367, 17.023], [0.639, 3.462, 17.003], [-3.67, 5.526, 16.999], [-9.304, 5.57, 17.167], [1.832, 5.575, 17.088], [-9.164, 8.625, 18.016], [-2.202, 2.708, 17.894], [-3.59, 8.624, 17.939], [-7.668, 5.769, 18.894], [3.482, 5.785, 18.844], [-2.101, 5.812, 18.782], [-6.397, 7.844, 18.919], [0.503, 1.993, 18.95], [-0.836, 7.882, 18.89], [0.633, 5.112, 19.848], [-4.928, 5.032, 19.804], [-6.331, 10.959, 19.96], [-10.479, 8.165, 20.768], [-3.432, 2.228, 20.716], [-4.906, 8.145, 20.782], [-9.184, 10.257, 20.81], [-2.159, 4.321, 20.72], [-7.695, 4.235, 20.801]]}, "structure_relaxed_in_r2scan": {"lattice_angstrom": [[4.176, 5.905, 0.0], [-12.527, 5.905, 0.0], [3.373, -2.452, 37.803]], "species": ["Er", "Er", "Er", "Ga", "Ga", "Ga", "Ga", "Ga", "Ga", "Er", "Er", "Er", "Ga", "Ga", "Ga", "Ga", "Ga", "Ga", "Ga", "Sb", "Sb", "Ga", "Ga", "Sb", "Ga", "Sb", "As", "As", "As", "Ga", "As", "Ga", "Ga", "Ga", "Ga", "Ga", "Ga", "Ga", "Sb", "Sb", "Sb", "Sb", "As", "Ga", "As", "Ga", "As", "Ga", "As", "Ga", "Ga", "Sb", "Ga", "Sb", "Ga", "Sb", "Ga", "Sb", "As", "Ga", "As", "Ga", "As", "Ga", "As", "Ga", "Ga", "Sb", "Ga", "Sb", "Ga", "Sb", "Ga", "Sb", "As", "Ga", "As", "Ga", "As", "Ga", "As", "Ga", "Ga", "Sb", "Ga", "Sb", "Ga", "Sb", "Ga", "Sb", "As", "As", "As", "Ga", "As", "Ga", "Ga", "Ga", "Ga", "Ga", "Ga", "Ga", "Sb", "Sb", "Sb", "Sb", "Er", "As", "As", "Ga", "Ga", "As", "Er", "Er", "Er", "Ga", "Ga", "Ga", "Ga", "Ga", "Ga", "Er", "Er", "Er", "Ga", "Ga", "Ga", "Ga", "Ga", "Ga", "Er", "Er", "Er", "Ga", "Ga", "Ga", "Ga", "Ga", "Ga", "Er", "Er", "Er", "Ga", "Ga", "Ga", "Ga", "Ga", "Ga", "Er", "Er", "Er", "Ga", "Ga", "Ga", "Ga", "Ga", "Ga"], "cartesian_positions_angstrom": [[1.435, 3.848, -16.271], [-5.536, 9.841, -16.313], [-4.108, 3.932, -16.158], [-3.999, 6.891, -15.264], [1.551, 6.662, -15.242], [-8.097, 8.808, -15.361], [-9.564, 6.776, -15.197], [-1.163, 3.224, -15.158], [-2.909, 9.186, -15.058], [-1.349, 6.439, -14.43], [0.105, 0.527, -14.358], [-6.73, 6.281, -14.379], [-10.085, 8.74, -13.636], [-3.014, 2.705, -13.607], [-8.991, 4.691, -13.586], [0.632, 4.523, -13.585], [-7.103, 9.606, -13.222], [-5.316, 3.649, -13.224], [-4.414, 5.676, -11.779], [-2.134, 7.363, -11.614], [-2.012, 1.408, -11.544], [-8.18, 11.447, -11.515], [0.03, 5.736, -11.461], [-6.369, 7.585, -11.561], [-8.358, 5.806, -11.451], [-10.416, 7.434, -11.403], [-4.19, 4.449, -9.487], [-8.312, 4.432, -9.385], [-0.026, 4.462, -9.344], [-2.075, 3.057, -9.462], [-8.342, 10.355, -9.308], [-2.066, 8.929, -9.428], [-10.473, 9.028, -9.35], [-6.243, 9.003, -9.339], [-4.167, 5.753, -7.346], [-8.335, 5.796, -7.305], [-0.004, 5.824, -7.282], [-8.354, 11.76, -7.265], [-2.1, 1.509, -7.333], [-2.1, 7.376, -7.32], [-10.418, 7.39, -7.305], [-6.239, 7.362, -7.306], [-8.351, 4.429, -5.22], [-6.264, 8.96, -5.22], [-4.176, 4.429, -5.22], [-6.264, 3.055, -5.22], [-8.351, 10.334, -5.22], [2.088, 3.055, -5.22], [0.0, 4.429, -5.22], [-2.088, 3.055, -5.22], [-8.351, 5.803, -3.132], [-6.264, 7.381, -3.132], [-4.176, 5.803, -3.132], [-2.088, 7.381, -3.132], [-8.351, 11.708, -3.132], [-10.439, 7.381, -3.132], [0.0, 5.803, -3.132], [-2.088, 1.476, -3.132], [-8.351, 4.429, -1.044], [-6.264, 8.96, -1.044], [-4.176, 4.429, -1.044], [-6.264, 3.055, -1.044], [-8.351, 10.334, -1.044], [2.088, 3.055, -1.044], [0.0, 4.429, -1.044], [-2.088, 3.055, -1.044], [-8.351, 5.803, 1.044], [-6.264, 7.381, 1.044], [-4.176, 5.803, 1.044], [-2.088, 7.381, 1.044], [-8.351, 11.708, 1.044], [-10.439, 7.381, 1.044], [0.0, 5.803, 1.044], [-2.088, 1.476, 1.044], [-8.351, 4.429, 3.132], [-6.264, 8.96, 3.132], [-4.176, 4.429, 3.132], [-6.264, 3.055, 3.132], [-8.351, 10.334, 3.132], [2.088, 3.055, 3.132], [0.0, 4.429, 3.132], [-2.088, 3.055, 3.132], [-8.351, 5.803, 5.22], [-6.264, 7.381, 5.22], [-4.176, 5.803, 5.22], [-2.088, 7.381, 5.22], [-8.351, 11.708, 5.22], [-10.439, 7.381, 5.22], [0.0, 5.803, 5.22], [-2.088, 1.476, 5.22], [0.096, 4.388, 7.233], [-8.429, 10.286, 7.27], [-8.32, 4.449, 7.309], [-6.292, 9.048, 7.268], [-4.187, 4.47, 7.33], [-2.045, 3.114, 7.261], [-2.066, 8.944, 7.329], [-10.438, 8.749, 7.476], [0.199, 5.853, 9.204], [-8.363, 11.603, 9.357], [-4.271, 6.058, 9.306], [-8.383, 5.839, 9.386], [-1.987, 1.592, 9.408], [-6.342, 7.634, 9.462], [-1.942, 7.429, 9.482], [-10.522, 7.346, 9.812], [-2.002, 4.416, 10.49], [-7.874, 4.308, 11.359], [-9.241, 10.204, 11.35], [0.825, 4.852, 11.446], [-5.89, 9.15, 11.697], [-4.267, 5.279, 11.719], [-8.215, 7.517, 12.271], [-0.887, 1.422, 12.37], [-2.392, 7.586, 12.498], [0.398, 6.872, 13.109], [-7.659, 10.671, 13.209], [-0.954, 4.625, 13.202], [-6.75, 5.065, 13.447], [-5.313, 7.065, 13.203], [-10.852, 7.05, 13.434], [-3.628, 3.844, 14.144], [1.952, 3.983, 14.213], [-5.097, 9.826, 14.399], [1.978, 6.921, 15.042], [-9.12, 6.924, 15.098], [-2.272, 9.102, 15.072], [-3.736, 7.118, 15.128], [-0.852, 3.071, 15.125], [-7.933, 9.068, 15.163], [-6.419, 6.28, 16.136], [-11.995, 6.223, 16.113], [-0.865, 6.26, 15.938], [-5.015, 3.508, 16.97], [-6.426, 9.4, 17.051], [0.615, 3.466, 16.985], [-3.589, 5.441, 16.898], [-9.247, 5.49, 17.071], [1.819, 5.553, 17.053], [-9.172, 8.588, 17.96], [-2.204, 2.702, 17.838], [-3.605, 8.61, 17.894], [-7.723, 5.776, 18.865], [3.466, 5.773, 18.788], [-2.218, 5.883, 18.81], [-6.335, 7.758, 18.822], [0.532, 1.944, 18.85], [-0.796, 7.829, 18.793], [0.612, 5.108, 19.793], [-4.943, 5.017, 19.73], [-6.339, 10.967, 19.89], [-10.488, 8.179, 20.684], [-3.456, 2.24, 20.656], [-4.996, 8.188, 20.782], [-9.194, 10.261, 20.74], [-2.136, 4.291, 20.645], [-7.67, 4.182, 20.685]]}}], "notes_on_the_results": {"notes": ["at electron barriers under 0.19 eV the Fermi level is inside r²SCAN's own conduction band, whose electrons may hold the barrier up", "the search could add or remove atoms at the chemical potentials given, as if from a reservoir, and the interface energy includes what that gained; had the two crystals been their only source, with pure elements left over or the alloy's proportions shifted, the same cells would give 0.77 J/m², or less if those elements reacted in turn"]}, "run_times": ["structure search with the learned potential PET-MAD, 5 runs (155 to 158 atoms): 661 to 949 s each on 16 vCPUs (AMD EPYC).", "r²SCAN relaxation in our DFT code, 4 runs (155 to 157 atoms): 226 to 421 s each on 16 vCPUs (AMD EPYC, Intel Xeon).", "r²SCAN single point in our DFT code (155 atoms): 447 s on 60 vCPUs (Intel Xeon).", "r²SCAN single point in our DFT code, 3 runs (156 to 157 atoms): 104 to 132 s each on 60 vCPUs (AMD EPYC, Intel Xeon)."]}